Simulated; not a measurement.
{"formula": "InSb3S6", "space_group": "P2_1/m", "property": "refractive index and optical absorption", "method": {"name": "r²SCAN+rVV10 by independent particles, moved to HSE06's gap, without excitons, local fields, phonons or spin–orbit coupling", "program": "dft", "known_error": "In our tests on 54 crystals with direct gaps over 1.2 eV, it missed the refractive index measured below the gap by 3% on average, while Abbe numbers were about a quarter too high, and absorption near the edge was often only half the measured."}, "notes": ["Local fields would lower the index and the absorption most for light polarised perpendicular to its chains. If p, d or f levels of Sb form a band edge, spin–orbit coupling mixes them, which can brighten a weak or forbidden transition, though not one that parity forbids, and can shrink the spread between polarisations.", "The onsets share the error of HSE06's gap. In our tests on 150 semiconductors to which it gave 1 to 4 eV, HSE06 missed the measured gap by 0.3 eV on average, and was up to about 1 eV too narrow in ionic ones.", "Coordinates of k are in the reciprocal axes of the conventional cell.", "The remaining notes are on the crystal's structure and ground state.", "The gap in r²SCAN+rVV10 is typically 20 to 30% too narrow, by our tests."], "caution": "Some of these results are doubtful; see the notes after them.", "values": {"refractive_index_at_long_wavelengths": 2.86, "electronic_permittivity": 8.2, "refractive_index_at_589_nm": 3.32, "refractive_index_at_589_nm_by_polarisation": {"at 36° from c": 2.96, "along b": 3.42, "at 50° from a": 3.56}, "birefringence_at_long_wavelengths": 0.306, "birefringence_at_589_nm": 0.6, "abbe_number": null, "onset_of_direct_absorption_at_1_per_μm_eV": 2.03, "onset_above_band_gap_eV": 0.28, "onset_of_direct_absorption_at_10_per_μm_eV": 2.61, "direct_absorption_at_589_nm_per_μm": 1.5, "efficiency_of_an_ideal_solar_cell_0.5_μm_thick_by_direct_absorption_percent": 18.5}, "structure": {"cell": {"a": 12.281, "b": 3.746, "c": 12.401, "beta": 104.09}, "sites": [["In", "2e", 0.055, 0.25, 0.2737], ["Sb", "2e", 0.2428, 0.25, 0.5917], ["Sb", "2e", 0.5589, 0.25, 0.1437], ["Sb", "2e", 0.8386, 0.25, 0.9449], ["S", "2e", 0.0228, 0.25, 0.8869], ["S", "2e", 0.2344, 0.25, 0.1989], ["S", "2e", 0.2786, 0.25, 0.8033], ["S", "2e", 0.5981, 0.25, 0.9575], ["S", "2e", 0.6254, 0.25, 0.4225], ["S", "2e", 0.9477, 0.25, 0.5994]], "relaxed_in": "r²SCAN+rVV10", "starting_structure": "a calculated one from the Alexandria database"}, "ground_state": {"method": "r²SCAN+rVV10", "program": "dft", "energy_above_hull_meV_per_atom": 104, "magnetic_order": "none"}, "notes_on_the_results": {"notes": ["Every transition is moved up by 0.45 eV, which makes the least direct gap 1.92 eV, as in HSE06. The band gap in HSE06 is 1.76 eV, and without phonons nothing is absorbed between the two.", "The transition across r²SCAN+rVV10's least direct gap, at a point near k = (0.17, 0, −0.28), is forbidden or nearly so: its Kane energy 2|p|²/m is under 0.01 eV. The first transition at that point whose mean Kane energy is 1 eV or more lies 1.20 eV higher.", "Some polarisation reaches 1 per μm at 1.99 eV, and at 2.26 eV all of them do, a spread of 0.27 eV. The first polarisation lies at 6° from a and the last along b, 90° apart.", "Up to 9 eV, the mean ε₂, smoothed, has a peak of 13 at 4.5 eV.", "Light of 589 nm lies above the direct gap, so the index there is the real part of a complex one, which we haven't tested and which can change fast with the wavelength. The mean index rises by 0.3752 from 656 to 486 nm, for an Abbe number of 6.2, which doesn't count, since the crystal absorbs at or near those wavelengths.", "Sunlight (AM1.5G) offers 20.9 mA/cm² above the band gap of 1.76 eV, of which a film 500 nm thick on a mirror, with no reflection at its front, absorbs 13.9 by direct transitions. With only the radiative loss of a perfect absorber with that gap, a film's efficiency would be 18.5%."]}, "run_times": {"this_property": ["HSE06 single point with band energies (20 atoms, 36 k-points, bands at 4 k-points): 41 s on 32 vCPUs (AMD EPYC).", "r²SCAN+rVV10 single point with independent-particle optics, 2 runs (20 atoms, 36 k-points): 26 s (1 k-point for the optics, 31 empty bands) and 5.7 min (99 empty bands) on 16 vCPUs (AMD EPYC).", "Together these used 2.0 vCPU-hours."]}}